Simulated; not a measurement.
{"formula": "Pb4ZrTi3O12", "space_group": "I4mm", "property": "point defect", "of": {"defect": "Al on Ti's site", "site": ["Ti", "4b", 0, 0.5, 0.2744]}, "method": {"name": "r²SCAN supercell at one k-point, searched from several starting structures in PBEsol, relaxed in VASP, given its energies by single points in our DFT code, corrected for its size, and set against HSE06's band edges", "program": "VASP 6.6.1 for the supercells' structures, with our DFT code for their energies, our DFT code for the band edges and the permittivity, and pydefect 0.10.1 for the correction", "known_error": "Twenty-four acceptors' levels were 0.26 eV from measured ones on average, and mostly too deep, and localised holes were up to 0.8 eV too deep; formation energies were 0.5 eV off for Schottky and Frenkel pairs, nearly all in halides, and a like calculation of neutral oxygen vacancies was 0.8 eV off. All those tests but the oxygen vacancies' had VASP's energies for the supercells, and not our DFT code's. The cells weren't relaxed again in our DFT code, which would usually change the energies only slightly. A capture's relaxation and emission peak are more sensitive to that."}, "notes": ["Charges from +1 to −1 were calculated, in a supercell of 80 atoms whose images lie 11.1 Å apart. There, at one mean-value k-point, away from Γ, VASP relaxed nine defect structures with PBEsol, and then, with r²SCAN, the best at each charge that the defect held. A relaxation stops, often at its first step in the second functional, once it is predicted to gain under 4 meV more in the first or 8 meV in the second, and that gain is counted. One that runs out of steps may have up to 50 meV left. The size correction (after Kumagai and Oba) uses a static permittivity of 20 to 99 by axis. Of two sites it is on the one that is lowest at a charge of −1, by 0.07 eV in PBEsol. Its other charges were started only there, and on another site its levels may differ.", "Only the nearest neighbours are listed, so longer bonds may be left out. In such a compound of Pb and Ti, HSE06's gap may be too wide as well as too narrow, and the levels' depths err with it. The edges' error also passes into the formation energies of charged states, and of those with a shallow or localised carrier.", "The remaining notes are on the crystal's structure and ground state.", "The gap in r²SCAN is typically 20 to 30% too narrow, by our tests."], "caution": "Some of these results are doubtful; see the notes after them.", "structure": {"cell": {"a": 7.869, "c": 8.669}, "sites": [["Pb", "8c", 0.241, 0.241, 0], ["Zr", "2a", 0, 0, 0.2853], ["Ti", "2a", 0, 0, 0.7703], ["Ti", "4b", 0, 0.5, 0.2744], ["O", "2a", 0, 0, 0.0594], ["O", "2a", 0, 0, 0.5675], ["O", "4b", 0, 0.5, 0.0734], ["O", "8d", 0.2482, 0, 0.8185], ["O", "8d", 0.2601, 0, 0.3261]], "relaxed_in": "r²SCAN", "starting_structure": "an ordered model of a disordered alloy, made by putting other elements into a structure from the Materials Project or the Crystallography Open Database and relaxing it with the learned potential PET-OMat"}, "values": {"host_band_gap_eV": 3.33, "stable_charges": [0, -1], "further_charges_may_be_stable": true, "transition_levels": [{"charges": "0/-1", "above_valence_band_eV": 0.27, "below_conduction_band_eV": 3.06, "kind": "hole localised at the defect"}], "formation_energy_with_fermi_level_at_valence_band_top_eV": {"+1": null, "0": 1.6, "-1": 1.86}, "formation_energy_with_fermi_level_in_mid_gap_eV": 0.2, "growth_for_these_energies": {"favours_the_defect": "most", "chemical_potentials_from_elements_at_0_K_eV": {"Al": -6.62, "Ti": -8.03}, "in_equilibrium_with": ["the phases into which the crystal would decompose, in its place", "O₂ gas at 1000 K and 1 bar", "solid PbO from the Materials Project", "solid ZrO₂ from the Materials Project", "solid Al₂O₃ from the Materials Project"]}, "unpaired_electrons": {"0": 1, "-1": 0}, "capture_of_a_carrier": {"charge_before": 0, "captures": "electron", "zero_phonon_line_eV": 3.06, "relaxation_energy_eV": 0.98, "mean_phonon_energy_meV": 42, "huang_rhys_factor": 23.1, "classical_barrier_to_nonradiative_capture_eV": 1.11, "emission_peak_if_radiative_eV": 2.08, "emission_width_at_300_K_eV": 0.58}}, "ground_state": {"method": "r²SCAN", "program": "our DFT code", "energy_above_hull_meV_per_atom": 17, "magnetic_order": "none"}, "notes_on_the_results": {"notes": ["Aligned by the mean electrostatic potential, HSE06's valence-band top lies 0.39 eV below r²SCAN's, and its conduction-band bottom 0.53 eV above r²SCAN's, whose gap is 2.41 eV with the supercell's settings. These values leave out spin–orbit coupling, which narrows the ground state's gap by 0.02 eV. Unless it is said below, a deep level stays put while those edges move, so its depth changes by that edge's shift.", "The formation energies and levels are from single points in our DFT code with r²SCAN, at the same k-point, on the structures that VASP relaxed: the perfect cell's and the defect's at charges of +1, 0 and −1, and also as the trapped hole distorts it. The elements' energies are our DFT code's too, as the chemical potentials are. The structures, the spins, the orbitals that decide which states count and the relaxation that follows a capture are VASP's. So are r²SCAN's own gap and band edges above, and the energy by which the perfect crystal traps a carrier, which therefore compares only roughly with the energies here.", "At the level (0/−1) the hole is localised on a single O (one with 1 Al, 2 Pb and 1 Ti neighbours). Its energy is taken from the orbital that it empties, in the distorted cell with that orbital filled, since r²SCAN would spread it out, and moves with the valence-band top from r²SCAN to HSE06. It isn't known whether the defect can turn positive, since no starting structure put a second hole into the first one's distortion.", "At a charge of −1, it has 5 O at 1.80 to 1.98 Å, where Ti had 5 O at 1.74 to 2.02 Å. At a charge of 0 the defect has the localised hole. 70% of its orbital is on one O. The O's bond to Al, of 1.80 Å, lengthens by 0.05 Å, its 2 bonds to Pb, of 2.50 to 2.53 Å, lengthen by 0.34 Å, and its bond to Ti, of 2.51 Å, lengthens by 0.17 Å. The O moves 0.27 Å relative to those neighbours.", "At a charge of +1 it or the atoms near it can rearrange, but the best such structure that was found didn't come out stable: it has 6 O at 1.78 to 1.99 Å, where Ti had 5 O at 1.74 to 2.02 Å, and lies 0.6 Å off the site, and one O atom has moved 1.2 Å off its site.", "These energies put the crystal 17 meV per atom above its competing phases of other formulas, which is within the functional's error, so it is taken as level with them, which narrows the chemical potentials' range or fixes them.", "At a charge of 0 the defect can capture an electron from the conduction-band bottom, which frees 3.06 eV. The atoms then move, by 5.4 amu^½ Å in mass-weighted distance, and give 0.98 eV to phonons, so the emission peaks at 2.08 eV. Of that relaxation, 0.31 eV is the correction for the cell's size, mostly for the ions' polarisation beyond it. The motion and its forces are only those within the cell. By the forces that set off that motion, the phonons' mean energy is 42 meV, and so the Huang–Rhys factor is 23. That makes the band 0.48 eV wide at half its height in the cold, and 0.58 eV at 300 K. The two states' parabolas cross 1.1 eV up, which is the classical barrier to capture without light. Any error in HSE06's gap passes into these energies. Stiff modes rule the phonons' mean energy, so the Huang–Rhys factor is a lower bound. The electron is taken from its band's edge, though by this method it first traps itself in this crystal, by 0.26 eV, which would lower the zero-phonon line by as much. In our tests in GaN, this method's emission peaks were 0.15 to 0.9 eV too low.", "O₂ is taken as no richer than at 1000 K and 1 bar, and all else is at 0 K. With the Fermi level less than 1.46 eV below the conduction-band bottom its energy is below zero, so it would form until it had pushed the Fermi level back.", "With two or more holes, this defect may have a lower structure than the search found, since two O atoms can then bond, and not every pair was tried. So the values that this is likeliest to change aren't given, and the others are for the structures that were found."]}, "run_times": {"this_property": ["Our DFT code, r²SCAN single point, 6 runs: from 10 s (20 atoms, 32 k-points) to 3.2 min (80 atoms, 1 k-point, spin-polarised) on 4 vCPUs, summing to 9.6 min.", "Our DFT code, HSE06 single point (20 atoms, 32 k-points): 41 s on 16 vCPUs (AMD EPYC).", "Our DFT code, r²SCAN single point with band energies, 2 runs (20 atoms, 4×4×4 k-mesh): 15 s (bands at 4 k-points) and 36 s (bands at 14 k-points) on 4 vCPUs.", "Our DFT code, r²SCAN DFPT Γ-point phonons, permittivity and Born charges with their ground state (20 atoms, 75 k-points, 75-point k-mesh for the density and further k-points of its own for the field's response): 69 s on 16 vCPUs (AMD EPYC).", "Our DFT code, r²SCAN DFPT Γ-point phonons with their ground state (20 atoms, 6×6×6 k-mesh): 2.3 min on 16 vCPUs (AMD EPYC).", "pydefect, finite-size charge corrections, 17 runs: 2 to 5 s each on 4 vCPUs, summing to 53 s.", "Its runs, timed or not, include those on the perfect crystal, and any on an element, but not those behind its hull of competing phases."]}}